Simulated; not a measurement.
{"material": "amorphous SiO₂/largely crystalline HfO₂ with an oxide layer of Te", "family": "dipole layers between amorphous silica and largely crystalline hafnia", "design": {"dopant": "Te", "codopant": null, "share": 50}, "added_cations_1e14_per_cm2": {"Te": 7.26}, "method": "Learned potentials made this structure. NEP89 quenched the two films, and PET-MAD relaxed them, and then, with every mass set to 25 u, melted the middle of the stack at 5000 K, held it at 3200 K for 4.5 ps, cooled it to 1400 K in 9 ps and then to 100 K, and relaxed it. r²SCAN at 500 eV (PAW, Γ point, dipole correction) then relaxed it for up to 12 steps, towards 0.12 eV/Å. Atoms tagged 0 stayed where the potentials put them, and those tagged 2 moved as one body. The undoped stacks' and crystalline oxides' values were calculated beforehand in the DFT code, with the same PAW files. A threshold shift is the vacuum step of a blank, which is the same stack with a layer of HfO₂, less this stack's.", "check_against_measurements": "This method missed its check: for six elements, differences between mean shifts were 0.32 V off, where 0.25 was allowed and predicting no change gives 0.44. That supports a large change's direction, and not its size. The other quantities are unchecked. No measured shift was compared for Te.", "limits": "There is no silicon channel, gate metal or fixed charge, and the layer was put at the interface by hand. The potentials have no explicit long-range electrostatics. PET-MAD's energies favour large dipoles more than r²SCAN's do, so it probably exaggerates differences between layers. The slab's free faces can set its gap. The melt's height is fixed by an assumed volume for each oxide, which the added thickness mostly repeats.", "note": "This is one small glass. Its step scatters from glass to glass by 0.6 to 1.2 V, depending on the layer, so only the mean of many is a prediction. A state's shares are as the DFT code divides it among the atoms, and another division would give other shares.", "zero_of_the_shifts": "The blank only adds HfO₂ to HfO₂, which should shift nothing, yet its vacuum step lies 0.26 ± 0.05 V from that of the stack with no layer, for an unknown cause. So the zero of these shifts is unsure by about that much, and those from the blank were mostly more negative than the measured ones.", "threshold_shift_of_all_cells_V": {"mean": -0.907, "standard_error": 0.072, "cells": 128, "mean_from_the_stack_with_no_layer": -0.642}, "r2SCAN": {"vacuum_step_hafnia_less_silica_eV": -0.786, "slab_gap_eV": 3.482, "highest_filled_state_shares": {"Si": 0.01, "O": 0.72, "Hf": 0.01, "Te": 0.25}, "lowest_empty_state_shares": {"Si": 0.01, "O": 0.45, "Hf": 0.03, "Te": 0.52}, "threshold_shift_V": -0.841, "largest_force_left_eV_per_angstrom": 0.102, "dopants": {"Te": {"effective_coordination_number": 3.1, "oxygen_bond_angstrom": 1.908, "share_of_its_oxygens_on_Si": 0.5, "share_of_its_oxygens_on_Hf": 0.33}}, "Si_O_Si_bridges": 42, "oxygens_on_one_Si": 12, "O_O_bonds": 0}, "structure_from_the_learned_potentials": {"cell_angstrom": [10.5, 10.5, 30.0], "elements": "Si Si O O Si O O Si O Si Si Si O O O O Si Si O O O O Si O O O O O Si O Si O O O O O Si O Si O Si O O O O O O O O O Si O Si Si Si Si O Si O O O O O Si Si O O O O O O Si O O O O O O Hf O O O O O Hf O O Hf O Hf O O Hf O O O Hf Hf O Hf Hf O O Hf O O O O Hf Hf O Hf Hf Hf O O O O Hf O O O O O O O Hf O Hf Hf O O Hf O O O O Hf Hf Hf O Hf O O O Te Te O O O O O O Te Te Te O O O Te O O Te O O O O Te", "tags": "100111101110010111010010101001011010100111000111111010001110000100111010112212212112222221111121121222211212222121211112221111112122212121211122111111111111111111111111", "positions_angstrom": [[7.264, 4.127, 13.899], [10.06, 7.42, 6.258], [2.42, 7.739, 7.396], [3.098, 8.11, 9.768], [7.416, 0.259, 15.099], [0.66, 3.476, 9.406], [6.592, 4.771, 10.477], [6.4, 3.985, 6.804], [5.462, 9.47, 10.148], [1.82, 1.584, 11.741], [6.704, 1.627, 12.43], [7.18, 6.887, 5.952], [9.618, 8.591, 7.31], [9.589, 7.117, 14.998], [2.889, 2.609, 8.321], [0.833, 9.437, 9.885], [10.218, 3.311, 10.706], [7.874, 4.503, 9.544], [6.654, 5.325, 5.862], [5.085, 1.856, 12.692], [2.307, 5.9, 5.601], [6.117, 7.909, 5.221], [5.113, 5.226, 10.915], [0.992, 3.598, 6.795], [4.136, 4.434, 9.919], [8.722, 7.001, 5.392], [0.718, 6.85, 10.298], [6.251, 1.048, 8.368], [8.091, 9.01, 7.675], [4.731, 4.7, 12.403], [3.432, 8.661, 8.247], [2.313, 1.054, 10.318], [7.702, 1.588, 16.021], [0.709, 1.144, 8.242], [8.701, 3.212, 10.118], [4.889, 4.062, 7.374], [9.917, 6.131, 10.913], [2.571, 5.163, 8.075], [4.986, 8.916, 5.846], [1.856, 8.325, 12.116], [1.607, 0.17, 9.171], [9.341, 7.141, 12.084], [0.806, 8.001, 5.354], [0.138, 6.085, 7.019], [6.625, 2.439, 6.223], [6.812, 8.238, 12.047], [6.904, 1.013, 10.946], [5.868, 3.79, 14.638], [1.409, 0.526, 17.204], [8.837, 5.817, 9.738], [5.328, 8.378, 11.378], [2.778, 10.134, 8.239], [1.634, 8.156, 10.52], [1.266, 2.675, 8.13], [3.678, 4.028, 8.441], [6.469, 0.862, 6.744], [4.994, 6.84, 10.935], [2.776, 9.337, 13.019], [7.439, 3.058, 12.679], [7.447, 4.266, 8.004], [7.717, 10.283, 6.688], [4.834, 8.659, 7.452], [3.55, 8.438, 5.16], [6.601, 0.054, 9.66], [1.484, 5.181, 6.849], [7.299, 7.582, 7.438], [0.243, 2.051, 11.604], [7.846, 9.605, 9.171], [7.334, 0.606, 13.518], [5.354, 0.035, 5.819], [4.288, 9.041, 12.447], [2.321, 7.546, 5.782], [7.902, 5.972, 19.193], [2.575, 5.913, 19.258], [3.666, 4.325, 24.789], [6.112, 7.82, 24.837], [7.839, 0.738, 21.209], [6.432, 6.068, 23.025], [7.548, 0.82, 23.305], [0.094, 6.138, 19.157], [3.711, 6.064, 22.829], [1.139, 4.501, 17.21], [2.857, 7.817, 21.078], [8.965, 9.567, 22.828], [7.549, 4.319, 23.311], [8.919, 7.82, 24.786], [3.665, 0.82, 24.78], [2.3, 7.817, 23.307], [6.107, 0.815, 24.83], [1.157, 4.279, 19.347], [5.628, 9.19, 20.047], [7.967, 9.64, 19.075], [9.3, 9.484, 20.681], [7.48, 2.507, 19.329], [8.913, 0.822, 24.781], [5.997, 10.054, 15.435], [1.398, 7.751, 19.424], [10.213, 6.067, 24.414], [0.001, 7.796, 21.024], [2.3, 4.319, 23.311], [4.965, 9.565, 24.408], [6.43, 2.57, 23.023], [1.185, 9.568, 23.027], [6.536, 4.472, 19.588], [10.314, 0.804, 20.783], [6.111, 4.315, 24.84], [10.292, 4.246, 20.852], [8.959, 2.573, 22.829], [4.962, 6.066, 24.416], [2.297, 0.82, 23.309], [3.71, 2.576, 22.83], [9.252, 6.088, 20.703], [7.552, 7.817, 23.31], [3.772, 2.651, 20.667], [1.181, 6.067, 23.02], [0.166, 9.4, 19.1], [2.66, 9.264, 14.615], [2.508, 0.842, 21.138], [9.122, 2.526, 20.631], [8.917, 4.325, 24.786], [3.713, 9.565, 22.824], [1.18, 2.568, 23.019], [2.703, 9.611, 19.145], [7.887, 7.817, 21.03], [3.891, 5.258, 16.721], [7.824, 4.326, 21.187], [1.227, 0.783, 19.26], [10.355, 2.536, 18.932], [10.212, 9.567, 24.416], [3.863, 5.904, 20.744], [0.862, 7.815, 24.836], [0.856, 0.82, 24.838], [4.962, 2.568, 24.415], [2.482, 4.289, 21.165], [0.86, 4.316, 24.837], [5.013, 1.054, 20.696], [3.669, 7.818, 24.779], [3.863, 9.738, 20.738], [10.211, 2.568, 24.413], [6.832, 7.795, 19.027], [2.369, 2.543, 19.206], [6.616, 0.605, 19.561], [6.436, 9.566, 23.017], [8.959, 6.07, 22.828], [2.114, 0.342, 12.732], [2.046, 5.848, 16.29], [4.917, 3.582, 16.949], [5.45, 0.662, 17.849], [1.698, 7.411, 17.26], [5.458, 6.354, 19.638], [2.64, 2.896, 12.198], [8.658, 9.721, 15.259], [7.329, 5.636, 13.243], [9.061, 2.949, 16.388], [4.047, 3.268, 13.499], [4.634, 9.808, 16.811], [6.537, 4.39, 17.37], [5.364, 8.293, 17.559], [4.763, 3.412, 18.858], [8.0, 7.417, 13.384], [8.525, 4.061, 14.92], [7.86, 7.677, 17.143], [9.43, 8.317, 16.434], [10.443, 2.229, 15.404], [10.305, 4.694, 11.574], [2.944, 1.718, 15.194], [5.081, 4.239, 21.073], [1.452, 0.63, 15.344]]}, "structure_after_r2SCAN": {"cell_angstrom": [10.5, 10.5, 30.0], "elements": "Si Si O O Si O O Si O Si Si Si O O O O Si Si O O O O Si O O O O O Si O Si O O O O O Si O Si O Si O O O O O O O O O Si O Si Si Si Si O Si O O O O O Si Si O O O O O O Si O O O O O O Hf O O O O O Hf O O Hf O Hf O O Hf O O O Hf Hf O Hf Hf O O Hf O O O O Hf Hf O Hf Hf Hf O O O O Hf O O O O O O O Hf O Hf Hf O O Hf O O O O Hf Hf Hf O Hf O O O Te Te O O O O O O Te Te Te O O O Te O O Te O O O O Te", "tags": "100111101110010111010010101001011010100111000111111010001110000100111010112212212112222221111121121222211212222121211112221111112122212121211122111111111111111111111111", "positions_angstrom": [[7.448, 4.035, 13.902], [10.06, 7.42, 6.258], [2.42, 7.739, 7.396], [3.116, 8.104, 9.758], [7.574, 0.12, 15.084], [0.684, 3.482, 9.407], [6.626, 4.744, 10.473], [6.4, 3.985, 6.804], [5.506, 9.438, 10.128], [1.875, 1.576, 11.744], [6.827, 1.546, 12.452], [7.18, 6.887, 5.952], [9.618, 8.591, 7.31], [9.797, 7.105, 14.703], [2.889, 2.609, 8.321], [0.859, 9.444, 9.904], [10.252, 3.315, 10.717], [7.903, 4.486, 9.539], [6.654, 5.325, 5.862], [5.214, 1.791, 12.733], [2.307, 5.9, 5.601], [6.117, 7.909, 5.221], [5.147, 5.19, 10.914], [0.992, 3.598, 6.795], [4.154, 4.411, 9.916], [8.722, 7.001, 5.392], [0.746, 6.84, 10.251], [6.251, 1.048, 8.368], [8.091, 9.01, 7.675], [4.807, 4.651, 12.405], [3.432, 8.661, 8.247], [2.338, 1.076, 10.299], [7.774, 1.475, 15.992], [0.709, 1.144, 8.242], [8.741, 3.199, 10.108], [4.889, 4.062, 7.374], [9.942, 6.132, 10.875], [2.571, 5.163, 8.075], [4.986, 8.916, 5.846], [1.902, 8.273, 12.103], [1.615, 0.178, 9.176], [9.349, 7.169, 11.995], [0.806, 8.001, 5.354], [0.138, 6.085, 7.019], [6.625, 2.439, 6.223], [6.861, 8.15, 12.014], [6.97, 0.97, 10.945], [6.039, 3.711, 14.626], [1.885, 0.192, 17.126], [8.871, 5.796, 9.7], [5.393, 8.327, 11.351], [2.778, 10.134, 8.239], [1.654, 8.142, 10.508], [1.266, 2.675, 8.13], [3.678, 4.028, 8.441], [6.469, 0.862, 6.744], [5.002, 6.801, 10.909], [2.844, 9.298, 12.961], [7.591, 2.964, 12.675], [7.447, 4.266, 8.004], [7.717, 10.283, 6.688], [4.834, 8.659, 7.452], [3.55, 8.438, 5.16], [6.626, 0.044, 9.657], [1.484, 5.181, 6.849], [7.299, 7.582, 7.438], [0.308, 2.075, 11.62], [7.878, 9.61, 9.164], [7.482, 0.496, 13.503], [5.354, 0.035, 5.819], [4.347, 9.0, 12.406], [2.321, 7.546, 5.782], [8.338, 5.526, 19.098], [3.017, 5.475, 19.182], [4.114, 3.874, 24.71], [6.56, 7.368, 24.758], [8.278, 0.294, 21.124], [6.88, 5.616, 22.946], [7.996, 0.368, 23.226], [0.536, 5.687, 19.099], [4.159, 5.613, 22.749], [1.584, 4.067, 17.169], [3.291, 7.381, 20.99], [9.413, 9.116, 22.749], [7.997, 3.868, 23.232], [9.367, 7.369, 24.706], [4.113, 0.369, 24.701], [2.748, 7.366, 23.227], [6.555, 0.364, 24.75], [1.595, 3.833, 19.301], [6.074, 8.754, 19.966], [8.404, 9.222, 18.984], [9.74, 9.054, 20.596], [7.908, 2.072, 19.245], [9.361, 0.37, 24.702], [6.187, 9.837, 15.381], [1.826, 7.308, 19.346], [10.661, 5.616, 24.335], [0.434, 7.365, 20.936], [2.748, 3.868, 23.232], [5.413, 9.114, 24.329], [6.878, 2.118, 22.943], [1.633, 9.117, 22.948], [6.962, 4.043, 19.519], [10.755, 0.364, 20.717], [6.559, 3.863, 24.761], [10.73, 3.807, 20.802], [9.407, 2.122, 22.749], [5.41, 5.615, 24.337], [2.745, 0.368, 23.23], [4.158, 2.124, 22.751], [9.685, 5.644, 20.622], [8.0, 7.366, 23.231], [4.222, 2.21, 20.594], [1.629, 5.616, 22.94], [0.62, 8.979, 19.015], [2.77, 9.23, 14.566], [2.947, 0.386, 21.048], [9.556, 2.09, 20.561], [9.365, 3.874, 24.707], [4.161, 9.114, 22.745], [1.628, 2.117, 22.94], [3.188, 9.173, 19.03], [8.323, 7.378, 20.93], [4.3, 4.852, 16.727], [8.262, 3.886, 21.101], [1.659, 0.37, 19.191], [10.796, 2.106, 18.895], [10.66, 9.116, 24.336], [4.301, 5.47, 20.663], [1.31, 7.364, 24.757], [1.304, 0.368, 24.759], [5.41, 2.117, 24.336], [2.928, 3.844, 21.082], [1.308, 3.864, 24.757], [5.456, 0.609, 20.648], [4.117, 7.367, 24.7], [4.304, 9.296, 20.66], [10.659, 2.117, 24.334], [7.278, 7.362, 18.941], [2.821, 2.105, 19.134], [7.046, 0.169, 19.496], [6.884, 9.115, 22.938], [9.407, 5.618, 22.749], [2.165, 0.287, 12.676], [2.476, 5.404, 16.264], [5.298, 3.171, 16.881], [5.771, 0.248, 17.85], [2.134, 6.981, 17.191], [5.895, 5.931, 19.561], [2.746, 2.841, 12.229], [8.844, 9.634, 15.327], [7.511, 5.537, 13.236], [9.166, 2.801, 16.402], [4.169, 3.202, 13.506], [4.953, 9.407, 16.833], [6.921, 3.982, 17.288], [5.866, 7.93, 17.436], [5.181, 3.003, 18.784], [8.071, 7.346, 13.362], [8.714, 3.925, 14.913], [8.386, 7.272, 17.075], [9.76, 8.155, 16.257], [10.522, 1.983, 15.498], [10.334, 4.709, 11.562], [3.119, 1.615, 15.087], [5.526, 3.807, 21.004], [1.686, 0.458, 15.303]]}, "run_times": ["melt and quench of 2 cells with the learned potential PET-MAD, 64 runs (168 atoms): 2,813 to 6,024 s each on 4 vCPUs (AMD EPYC, Intel Xeon).", "r²SCAN relaxation, 128 runs (168 atoms): 122 to 810 s each on 16 vCPUs (AMD EPYC, Intel Xeon).", "HSE06 single point, 4 runs (168 atoms): 427 to 714 s each on 16 vCPUs (AMD EPYC, Intel Xeon)."]}